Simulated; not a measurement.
{"formula": "Hg2Cd", "space_group": "I4/mmm", "property": "optical response and colour of a metal", "method": {"name": "r²SCAN", "program": "dft", "known_error": "In our tests on 21 metals, its reflectance near 633 nm missed the measured one by 4 percentage points in the median, but by 19 to 28 in copper, TiN and AuAl₂, and in an earlier test by 38 in VN."}, "notes": ["The spectrum is that of independent particles, without local fields or spin–orbit coupling. The free electrons' damping isn't calculated, but taken as 0.1 eV. The transitions between bands are smeared by 0.1 eV, and their lifetimes, which would smooth peaks and dips, are left out.", "A reflectance is a flat surface's at normal incidence, and the colour is that of its mirror reflection in daylight. They and ε are means over polarisations. The film is free-standing and has that mean ε, and the sunlight is AM1.5G. The sphere is far smaller than the wavelength, and a value for a range is a mean over photon energy. The dip is the lowest clear local minimum from 390 to 750 nm, and its place is only rough.", "The lowest plasmon is taken as the first energy at which ε₁ rises through zero with an ε₂ under 2, or under 5 if that zero is sharp. The strongest peak of energy loss can lie far higher."], "caution": "The crystal's structure or ground state is in some doubt; see the notes after the results.", "structure": {"cell": {"a": 4.082, "c": 8.589}, "sites": [["Hg", "4e", 0, 0, 0.3328], ["Cd", "2a", 0, 0, 0]], "relaxed_in": "r²SCAN", "starting_structure": "a calculated one from the Materials Project"}, "values": {"unscreened_plasma_energy_of_free_electrons_eV": 7.8, "least_unscreened_plasma_energy_over_polarisations_eV": 7.36, "polarisation_of_plasmon_and_onset": "along c", "lowest_plasmon_eV": 6.73, "interband_onset_eV": null, "reflectance_percent": {"450 nm": 64, "550 nm": 77, "633 nm": 78, "650 nm": 77}, "permittivity_at_633_nm": {"ε1": -23, "ε2": 14}, "dip_in_reflectance": {"wavelength_nm": 480, "reflectance_percent": 63}, "interband_ε2": {"0.5 eV": 29, "0.75 eV": 40, "1 eV": 56, "1.25 eV": 37, "1.5 eV": 20, "2 eV": 13, "3 eV": 12, "5 eV": 1.6}, "plasmonic_quality_−ε1/ε2_at_633_nm": 1.6, "colour_CIELAB": {"L*": 89, "a*": 1, "b*": 9, "C*": 9}, "sunlight_absorbed_by_an_opaque_piece_percent": 21, "daylight_through_a_10_nm_film_percent": 29, "width_of_hyperbolic_range_eV": 0.0, "absorption_of_a_small_sphere_in_water_um2_per_um3": {"400 to 700 nm": 13, "700 to 1350 nm": 2.9}, "mean_interband_ε2_from_800_to_2500_nm": 38}, "ground_state": {"method": "r²SCAN", "program": "dft", "energy_above_hull_meV_per_atom": 8, "magnetic_order": "none"}, "notes_on_the_results": {"notes": ["The free electrons' plasma energy is 7.80 eV (7.4 across c and 8.6 along c). The plasmon is given for light polarised along c, where the crystal conducts best. With the transitions between bands, the lowest plasmon lies at 6.73 eV, where that polarisation's ε₁ rises through zero and ε₂, with the free electrons' part, is 0.45. By axis, the lowest plasmons are: 7.51 eV across c and 6.73 eV along c.", "Up to 8 eV, the mean ε₂ of the transitions between bands has local peaks of 57 at 1.0 eV and 12 at 3.0 eV. For light polarised along c, the ε₂ of the transitions between bands is already over 1 at 0.3 eV, the lowest energy that is looked at, so no onset is given. But it falls under 1 higher up. Counting only energies below 5 eV, it stays there longest from 4.02 eV, and that stretch ends at 7.05 eV. A clear window, in which it stays under 1 just above the plasmon, is looked for only where the plasmon lies under 5 eV.", "At 633 nm, by axis, ε is −14 + 16i across c and −41 + 11i along c. Depending on the polarisation, it reflects 70% across c and 92% along c, a contrast of 22 points.", "Between 0.5 and 5 eV, a small sphere of it in water absorbs with its most prominent peak at 2.43 eV, where its cross-section for each volume is 21 μm² per μm³ and ε is −4.5 + 8.4i for the polarisation that absorbs most. By 5 eV that cross-section has risen further, to 445. The sphere's plasmon needs ε₁ near −3.5 and a small ε₂.", "From 6.73 eV to 7.50 eV, ε₁ is negative for one polarisation and positive for another. But to count as hyperbolic it has to be larger in size than ε₂ in both, and no such range is 0.05 eV wide. Within that stretch it comes nearest at 6.92 eV, where ε is −0.48 + 0.99i across c and 0.30 + 0.82i along c.", "The remaining notes are on the crystal's structure and ground state.", "Learned potentials relaxed some other structures of this formula and put them higher, and DFT didn't calculate them, so one may still be lower."]}, "run_times": {"this_property": ["r²SCAN single point with independent-particle optics (3 atoms, 864 k-points, 21 empty bands): 2.1 min on 4 vCPUs (AMD EPYC)."]}}